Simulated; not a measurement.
{"formula": "Cs2PdCl6", "space_group": "Fm-3m", "property": "refractive index and optical absorption", "method": {"name": "r²SCAN+rVV10 by independent particles, moved to HSE06's gap, without excitons, local fields, phonons or spin–orbit coupling", "program": "dft", "known_error": "In our tests on 54 crystals with direct gaps over 1.2 eV, it missed the refractive index measured below the gap by 3% on average, while Abbe numbers were about a quarter too high, and absorption near the edge was often only half the measured."}, "notes": ["The onsets share the error of HSE06's gap. We have no test on such crystals, and in our tests on nine compounds of Pd, Pt or Ir without moments, none an oxide, fluoride or chloride, HSE06 missed the measured gap by 0.3 eV on average, either way.", "The remaining notes are on the crystal's structure and ground state.", "In our tests on compounds of Rh, Ir, Pd, Pt or Au with oxygen or a halogen, the gap in r²SCAN+rVV10 was typically 30 to 50% narrower than HSE06's, which may itself be too wide."], "caution": "Some of these results are doubtful; see the notes after them.", "values": {"refractive_index_at_long_wavelengths": 2.0, "electronic_permittivity": 4.02, "refractive_index_at_589_nm": 2.16, "abbe_number": null, "onset_of_direct_absorption_at_1_per_μm_eV": 2.91, "onset_above_band_gap_eV": 0.44, "onset_of_direct_absorption_at_10_per_μm_eV": 3.06, "direct_absorption_at_589_nm_per_μm": 0, "efficiency_of_an_ideal_solar_cell_0.5_μm_thick_by_direct_absorption_percent": 5.2}, "structure": {"cell": {"a": 10.115}, "sites": [["Cs", "8c", 0.25, 0.25, 0.25], ["Pd", "4a", 0, 0, 0], ["Cl", "24e", 0.2309, 0, 0]], "relaxed_in": "r²SCAN+rVV10", "starting_structure": "a calculated one from the Materials Project"}, "ground_state": {"method": "r²SCAN+rVV10", "program": "dft", "energy_above_hull_meV_per_atom": 0, "magnetic_order": "none"}, "notes_on_the_results": {"notes": ["Every transition is moved up by 0.97 eV, which makes the least direct gap 2.50 eV, as in HSE06. That is also its band gap, to within 0.02 eV.", "The transition across r²SCAN+rVV10's least direct gap, at X, is forbidden or nearly so: its Kane energy 2|p|²/m is under 0.01 eV. The first transition at that point whose mean Kane energy is 1 eV or more lies 2.13 eV higher.", "Direct absorption that is under 1 per μm, but can still matter in a thick piece, begins at the least direct gap of 2.50 eV.", "Up to 9 eV, the mean ε₂, smoothed by 0.1 eV, has peaks of 5.1 at 3.4 eV and 7.8 at 5.1 eV.", "The index rises by 0.1810 from 656 to 486 nm, for an Abbe number of 6.4, which doesn't count, since the crystal absorbs at or near those wavelengths.", "Sunlight (AM1.5G) offers 6.5 mA/cm² above the band gap of 2.48 eV, of which a film 500 nm thick on a mirror, with no reflection at its front, absorbs 2.6. With only the radiative loss of a perfect absorber with that gap, a film's efficiency would be 5.2%."]}, "run_times": {"this_property": ["HSE06 single point (9 atoms, 4×4×4 k-mesh): 14 s on 16 vCPUs (AMD EPYC).", "r²SCAN+rVV10 single point with independent-particle optics (9 atoms, 4×4×4 k-mesh, 91 bands, k·p interpolation between the k-points): 19 s on 4 vCPUs (AMD EPYC).", "r²SCAN+rVV10 single point with independent-particle optics (9 atoms, 4×4×4 k-mesh, 1 k-point for the optics, 23 empty bands): 12 s on 4 vCPUs (AMD EPYC).", "Together these used 5.8 vCPU-minutes."]}}